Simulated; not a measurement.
{"formula": "Er(SeO3)F", "space_group": "P2_1/c", "property": "refractive index and optical absorption", "method": {"name": "r²SCAN by independent particles, moved to HSE06's gap, without excitons, local fields, phonons or spin–orbit coupling", "program": "our DFT code"}, "notes": ["Local fields, which are strong in a molecule or a molecular ion, would lower the index most along its bonds, and can halve the birefringence. The 4f electrons of Er are held in the core, so every transition from or to them is missing, and the real crystal can absorb light below these onsets.", "Coordinates of k are in the reciprocal axes of the conventional cell.", "The remaining notes are on the crystal's structure and ground state.", "Er is calculated as trivalent, with its 4f electrons held in the core, so their moment and levels are left out. Its PAW file is pslibrary's, regenerated with an added f projector that was set by agreement with VASP.", "The gap in r²SCAN is usually too narrow, but the 4f levels that are left out, above all Pr's and Tb's, can really lie inside a wide gap, and make the real one narrower still."], "values": {"refractive_index_at_long_wavelengths": 1.85, "electronic_permittivity": 3.42, "refractive_index_at_589_nm": 1.88, "refractive_index_at_589_nm_by_polarisation": {"at 21° from c": 1.79, "along b": 1.88, "at 13° from a": 1.96}, "birefringence_at_long_wavelengths": 0.154, "birefringence_at_589_nm": 0.163, "abbe_number": 45, "onset_of_direct_absorption_at_1_per_μm_eV": 6.03, "onset_above_band_gap_eV": 0.17, "onset_of_direct_absorption_at_10_per_μm_eV": 6.1, "direct_absorption_at_589_nm_per_μm": 0, "efficiency_of_an_ideal_solar_cell_0.5_μm_thick_by_direct_absorption_percent": 0.0}, "structure": {"cell": {"a": 6.526, "b": 6.854, "c": 7.105, "beta": 98.58}, "sites": [["Er", "4e", 0.1377, 0.1413, 0.3245], ["Se", "4e", 0.3532, 0.6188, 0.2899], ["O", "4e", 0.1749, 0.0315, 0.6486], ["O", "4e", 0.1778, 0.6932, 0.7799], ["O", "4e", 0.4836, 0.1851, 0.361], ["F", "4e", 0.1636, 0.1179, 0.0252]], "relaxed_in": "r²SCAN", "starting_structure": "a calculated one from the Materials Project"}, "ground_state": {"method": "r²SCAN", "program": "our DFT code", "energy_above_hull_meV_per_atom": 0, "magnetic_order_without_4f_moments": "none"}, "notes_on_the_results": {"notes": ["Every transition is moved up by 1.03 eV, which makes the least direct gap 6.03 eV, as in HSE06. The band gap in HSE06 is 5.86 eV, and without phonons nothing is absorbed between the two.", "The transition across r²SCAN's least direct gap, at a point near k = (0.06, 0.38, 0.25), is weak: its Kane energy 2|p|²/m is 0.06 eV, as a mean over polarisations. The first transition at that point whose mean Kane energy is 1 eV or more lies 0.06 eV higher. But absorption is strong just above that gap, so the transition across the least direct gap doesn't describe the edge.", "Some polarisation reaches 1 per μm at 6.03 eV, and at 6.13 eV all of them do, a spread of 0.09 eV. The first polarisation lies along b and the last along a, 90° apart.", "Up to 13 eV, the mean ε₂, smoothed, has peaks of 3.7 at 7.7 eV, 3.9 at 9.8 eV and 4.0 at 11.5 eV.", "The onsets share the error of HSE06's gap. In our tests on crystals other than halides to which it gave 4 to 6 eV, HSE06 missed 14 measured band gaps by 0.4 eV on average, nearly always too narrow, and 28 edges of absorption by as much, either way."], "on_the_method": {"known_error": "We have no test with 4f electrons held in the core, and in our tests on 54 other crystals with direct gaps over 1.2 eV, it missed the refractive index measured below the gap by 3% on average."}}, "run_times": {"this_property": ["Our DFT code, HSE06 single point with band energies (24 atoms, 3×3×3 k-mesh, bands at 10 k-points): 5.0 min on 16 vCPUs (AMD EPYC).", "Our DFT code, r²SCAN single point with independent-particle optics, 2 runs (24 atoms, 60 k-points): 42 s (1 k-point for the optics, 65 empty bands) and 11 min (89 empty bands) on 4 vCPUs (AMD EPYC).", "Together these used 2.1 vCPU-hours."]}}